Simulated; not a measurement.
{"formula": "K3Tm2SbTe6", "space_group": "C2/m", "property": "refractive index and optical absorption", "method": {"name": "r²SCAN+rVV10 by independent particles, moved to HSE06's gap, without excitons, local fields, phonons or spin–orbit coupling", "program": "our DFT code", "known_error": "We have no test with 4f electrons held in the core, and in our tests on 54 other crystals with direct gaps over 1.2 eV, it missed the refractive index measured below the gap by 3% on average."}, "notes": ["If p, d or f levels of Sb and Te form a band edge, spin–orbit coupling mixes them, which can shrink the spread between polarisations. The 4f electrons of Tm are held in the core, so every transition from or to them is missing, and the real crystal can absorb light below these onsets.", "The onsets share the error of HSE06's gap. In our tests on six semiconductors with 4f electrons in the core, HSE06's gap was narrower than the measured one, mostly an edge of absorption, by 0.35 eV on average and by up to 0.6.", "Coordinates of k are in the reciprocal axes of the conventional cell.", "The remaining notes are on the crystal's structure and ground state.", "Tm is calculated as trivalent, with its 4f electrons held in the core, so their moment and levels are left out. Its PAW file is pslibrary's, regenerated with an added f projector that was set by agreement with VASP.", "Tm's empty 4f level may really lie below the conduction band, and narrow the gap.", "The gap in r²SCAN+rVV10 is usually too narrow, unless a real 4f level lies inside it.", "With spin–orbit coupling a gap in r²SCAN+rVV10 is usually too narrow, so it needn't be nearer the real one than the gap without.", "The ground state's values with spin–orbit coupling are our DFT code's without it, plus the changes that VASP finds in r²SCAN, since our DFT code can't add it with our PAW files that hold 4f electrons in the core."], "caution": "Some of these results are doubtful; see the notes after them.", "values": {"refractive_index_at_long_wavelengths": 2.78, "electronic_permittivity": 7.73, "refractive_index_at_589_nm": 3.27, "refractive_index_at_589_nm_by_polarisation": {"perpendicular to the ab plane": 2.89, "along b": 3.44, "along a": 3.44}, "birefringence_at_long_wavelengths": 0.278, "birefringence_at_589_nm": 0.552, "abbe_number": null, "onset_of_direct_absorption_at_1_per_μm_eV": 2.62, "onset_above_band_gap_eV": 0.1, "onset_of_direct_absorption_at_10_per_μm_eV": 2.63, "direct_absorption_at_589_nm_per_μm": 0, "efficiency_of_an_ideal_solar_cell_0.5_μm_thick_by_direct_absorption_percent": 9.9}, "structure": {"cell": {"a": 7.684, "b": 13.307, "c": 8.476, "beta": 107.59}, "sites": [["K", "2a", 0, 0, 0], ["K", "4g", 0, 0.3348, 0], ["Tm", "4h", 0, 0.1668, 0.5], ["Sb", "2d", 0, 0.5, 0.5], ["Te", "4i", 0.2337, 0, 0.7075], ["Te", "8j", 0.2371, 0.3324, 0.708]], "relaxed_in": "r²SCAN+rVV10", "starting_structure": "a calculated one from the Alexandria database"}, "ground_state": {"method": "r²SCAN+rVV10", "program": "our DFT code", "energy_above_hull_meV_per_atom": 1, "magnetic_order_without_4f_moments": "none"}, "notes_on_the_results": {"notes": ["Every transition is moved up by 0.34 eV, which makes the least direct gap 2.62 eV, as in HSE06. The band gap in HSE06 is 2.52 eV, and without phonons nothing is absorbed between the two.", "The transition across r²SCAN+rVV10's least direct gap, at a point near k = (0.04, 0.42, 0), is allowed: its Kane energy 2|p|²/m is 2.43 eV, as a mean over polarisations.", "Some polarisation reaches 1 per μm at 2.62 eV, and at 2.80 eV all of them do, a spread of 0.18 eV. The first polarisation lies along b and the last perpendicular to the ab plane, 90° apart.", "Up to 10 eV, the mean ε₂, smoothed by 0.1 eV, has peaks of 11 at 3.0 eV, 17 at 3.7 eV, 6.7 at 5.6 eV and 6.8 at 6.8 eV.", "The mean index rises by 0.8746 from 656 to 486 nm, for an Abbe number of 2.6, which doesn't count, since the crystal absorbs at or near those wavelengths.", "Sunlight (AM1.5G) offers 5.9 mA/cm² above the band gap of 2.52 eV, of which a film 500 nm thick on a mirror, with no reflection at its front, absorbs 4.8 by direct transitions. With only the radiative loss of a perfect absorber with that gap, a film's efficiency would be 9.9%.", "Spin–orbit coupling, which is left out, narrows the least direct gap by an estimated 0.23 eV, and may move the onsets by as much.", "The remaining notes are on the crystal's structure and ground state.", "The ground state's band edges weren't searched for again with spin–orbit coupling, so its gap with that may be too wide."]}, "run_times": {"this_property": ["Our DFT code, HSE06 single point with band energies (12 atoms, 3×3×3 k-mesh, bands at 9 k-points): 4.6 min on 16 vCPUs (Intel Xeon).", "Our DFT code, r²SCAN+rVV10 single point with independent-particle optics (12 atoms, 45 k-points, 161 bands, k·p interpolation between the k-points): 3.8 min on 4 vCPUs (Intel Xeon).", "Our DFT code, r²SCAN+rVV10 single point with independent-particle optics (12 atoms, 45 k-points, 1 k-point for the optics, 35 empty bands): 86 s on 4 vCPUs (Intel Xeon).", "Together these used 95 vCPU-minutes."]}}